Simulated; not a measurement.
{"what": "The least recoil energy that knocks W off a surface, as in sputtering and in the ion step of plasma atomic layer etching", "surface": "bare W(110), then modified (added O: 12 in the cell, or 14.2 per nm²)", "kick": "It's given to the W atom, along the outward normal.", "series": "Other records change the material, its ending, the modifier, its coverage, the kicked atoms or the angle.", "method": "Born–Oppenheimer molecular dynamics in plane-wave PAW DFT, with r²SCAN in VASP, a cutoff of 400 eV and no dipole correction. It has a shifted 2×2 mesh, Gaussian smearing of 0.2 eV, whose free energy it follows, and the PAW files O and W.", "search": "The kicked atoms are given one common velocity, and the rest start still, at 0 K. Velocity Verlet moves them on VASP's forces, with no thermostat and a time step that keeps each move under about 0.1 Å. As bonds stretch, the electrons are solved again from spin-polarised starts, and a lower state is taken. A trial near the threshold then goes back to about where that state became the lower. The energy that it still gains is added to the outward motion of the kicked atoms and their ligands. A trial ends once the leading atom has turned back, or has come clear, with whatever it carries, by 2.5 Å more than the covalent radii's sum and at least 4 Å, or by 0.8 Å less once it's over the whole slab and pulled by under 0.2 eV/Å. One that does neither in 1.6 ps or 700 steps, or that nears the slab's next image, counts as not leaving. One that is clear counts as leaving if it has energy to spare. That is its kinetic energy along the normal, less the binding that remains and the numerical drift of the total energy, of which a hot molecule, or one with atoms that weren't kicked, is charged only its rise's share. The binding comes from the slab and the fragment calculated apart, each neutral and as it stands. Kicks are tried until one that takes it off and one that doesn't lie within 6%. That assumes that a stronger kick never does less, which can fail where the atom runs into others or can take them with it. Where that seemed likely, a weaker kick was tried too.", "limits": "This is one site and one direction, and counts only the first flight. What leaves is taken to be neutral, and the electrons stay in their lowest state that was found. Their total spin is free to change, which a real flight may be too quick for, and would then cost more. There are no vibrations, which would spread the threshold, and no spin–orbit coupling, which would lower it for a heavy open-shell atom. It isn't the ion energy at which sputtering begins, since an ion passes on only part of its energy, and that has to be turned outwards.", "check_against_measurements": "Three thresholds in r²SCAN were checked against electron-beam damage. A threshold's largest part is the energy to free an atom, which was checked by 24 elements' cohesive energies, without zero-point or spin–orbit terms. In r²SCAN those are a mean of 0.36 eV (6%) off, and the differences between elements 0.51 eV (25%), of which 94% have the right sign. The three thresholds meet the marks that were set beforehand, but those differences miss theirs, of 20%, so a comparison between elemental solids is rough. W's own cohesive energy is 8.06 eV, 9.4% under the measured one (Kittel, 2005). Its bonds to other elements weren't checked.", "slab": "W₆₀O₁₂, over 85 Å². The slab was cut from the bulk crystal, with 5 atomic layers. The lowest 2 are held at the bulk's places. The modified layer is the lowest, in r²SCAN+rVV10 in our DFT code, of those that learned potentials proposed after 25,425 trial structures. A plasma leaves a layer that is less ordered, and often thicker. Its lattice is r²SCAN+rVV10's, from our DFT code. Its free atoms were relaxed in r²SCAN in VASP, to a largest force of 0.03 eV/Å.", "threshold_in_r²SCAN": {"eV": 14.2, "between_eV": [13.84, 14.6], "found": "as the middle of those two kicks, to within 2.7%", "the_W_leaves_just_above_it_as": "WO₂"}, "the_kicked_atoms": {"about": "In r²SCAN, before the kick. Bonds are judged by distance, up to 1.25 times the covalent radii's sum, but none is counted between a compound's cations, and only one for an H on a non-metal. Bader's charges scatter by about 0.1 e between like atoms.", "kicked_mass_Da": 183.8, "depth_of_the_W_under_the_highest_atom_Å": 1.2, "bonds_to_the_rest_Å": {"W–W": [2.74, 2.74, 2.74, 2.74, 2.74, 2.74, 3.1, 3.16, 3.16, 3.22], "W–O": [2.0, 2.08, 2.08]}, "in_the_way": "Going straight, a kicked W would pass 1.61 Å from O 66. They're 2.00 Å apart at rest, and their covalent radii sum to 2.28. So it probably has to squeeze past, and the threshold may not be a measure of its bonds alone.", "Bader_charges_e": {"the_kicked_W": 0.93, "mean_of_the_atoms_that_hold_it": {"O": -0.96, "W": 0.57}}}, "frozen_removal_energy": {"about": "The energy to take the kicked atoms far away with every atom frozen, theirs and the slab's, as single points on the r²SCAN structure. The slab and the free atoms are each neutral, and each the lowest that a few starting spins led to. The other methods start from r²SCAN's electronic states, and only rVV10 has long-range dispersion. Nothing relaxes, so it's more than a desorption energy.", "eV": {"r²SCAN": 12.7, "r²SCAN+rVV10": 13.13, "PBEsol": 13.82, "RPBE": 11.4}, "the_methods": "agree that it costs energy", "spread_eV": 2.42, "spread_%_of_r²SCAN's": 19.1, "moments_in_r²SCAN_μB": {"free W": 6, "the slab that is left": 0.01}, "note": "That is r²SCAN's lowest state of the free atom, but the real one's has 4 unpaired electrons, by ASE's table."}, "trials_in_r²SCAN": [{"kick_eV": 11.79, "outcome": "the W turned back", "after_fs": 326, "steps_calculated": 116, "highest_rise_Å": 3.48, "gained_by_changes_of_spin_state_eV": 0.02, "drift_of_the_total_energy_%_of_the_kick": -0.4}, {"kick_eV": 13.12, "outcome": "the W turned back", "after_fs": 205, "steps_calculated": 105, "highest_rise_Å": 3.41, "drift_of_the_total_energy_%_of_the_kick": 0.2}, {"kick_eV": 13.84, "outcome": "the W turned back", "after_fs": 262, "steps_calculated": 107, "highest_rise_Å": 3.7, "gained_by_changes_of_spin_state_eV": 0.1, "drift_of_the_total_energy_%_of_the_kick": -0.2}, {"kick_eV": 14.6, "outcome": "WO₂ leaves", "after_fs": 275, "steps_calculated": 120, "highest_rise_Å": 4.78, "kinetic_energy_along_the_normal_eV": 0.91, "binding_that_remains_eV": 0.11, "spare_eV": 0.74, "gained_by_changes_of_spin_state_eV": 0.16, "drift_of_the_total_energy_%_of_the_kick": 1.0}, {"kick_eV": 16.25, "outcome": "WO₂ leaves", "after_fs": 228, "steps_calculated": 99, "highest_rise_Å": 5.0, "kinetic_energy_along_the_normal_eV": 2.18, "binding_that_remains_eV": -0.04, "spare_eV": 2.23, "gained_by_changes_of_spin_state_eV": 0.09, "drift_of_the_total_energy_%_of_the_kick": -0.1}, {"kick_eV": 17.14, "outcome": "W leaves", "after_fs": 230, "steps_calculated": 92, "highest_rise_Å": 5.05, "kinetic_energy_along_the_normal_eV": 1.11, "binding_that_remains_eV": 0.39, "spare_eV": 0.56, "gained_by_changes_of_spin_state_eV": 0.12, "drift_of_the_total_energy_%_of_the_kick": 0.9}, {"kick_eV": 18.08, "outcome": "W leaves", "after_fs": 219, "steps_calculated": 93, "highest_rise_Å": 5.21, "kinetic_energy_along_the_normal_eV": 1.61, "binding_that_remains_eV": 0.38, "spare_eV": 1.12, "gained_by_changes_of_spin_state_eV": 0.1, "drift_of_the_total_energy_%_of_the_kick": 0.6}], "the_slowest_flight_that_left": {"about": "In r²SCAN, after the kick of 14.6 eV. The rise, the kinetic energy and the pull are along the normal, for the centre of mass of the kicked atoms with any ligands that hung on them, less any that have broken away. Their moment is that within the PAW spheres, which hold only part of it.", "columns": ["fs", "rise_Å", "kinetic_energy_eV", "the_cell's_potential_energy_eV", "pull_back_eV_per_Å", "moment_μB"], "rows": [[14.79, 0.56, 12.09, 1.82, 5.73, 0.0], [27.85, 1.0, 10.51, 3.05, 1.5, 0.0], [44.23, 1.54, 9.95, 4.11, 1.9, 0.64], [61.18, 2.08, 9.2, 4.49, 1.49, 0.0], [75.86, 2.52, 7.75, 6.13, 5.6, 0.0], [96.86, 3.04, 3.75, 10.1, 9.61, 1.09], [137.02, 3.51, 1.21, 10.61, -1.72, 0.0], [187.67, 4.0, 0.83, 11.53, 3.95, 1.89], [243.11, 4.52, 0.95, 10.42, 0.48, 0.0]], "hardest_pull_eV_per_Å": 9.89, "at_a_rise_of_Å": 3.15, "as_WO₂_comes_clear": {"angle_from_the_normal_deg": 16, "kinetic_energy_of_its_sideways_motion_eV": 0.07, "kinetic_energy_of_its_rotation_and_vibration_eV": 1.21, "kinetic_energy_of_the_slab_eV": 1.23, "largest_move_of_an_atom_of_the_slab_Å": 0.41}}, "least_energy_of_a_particle_that_could_give_the_kick": {"about": "By the kinematics of one elastic head-on collision, from the r²SCAN threshold. They hold only for one direct hit from behind the atom, as by an electron that has crossed a thin foil, and aren't thresholds for a plasma's ions.", "an_ion_eV": {"He": 170.0, "Ne": 39.9, "Ar": 24.2, "Kr": 16.5, "Xe": 14.6}, "an_electron_keV": 705.0}, "tests_of_the_method": {"The frozen removal energy in r²SCAN on a shifted 4×4 mesh": {"eV": 12.8, "difference_eV": 0.1, "difference_%": 0.8}, "The frozen removal energy in r²SCAN with harder or semicore PAW files at 600 eV": {"eV": 12.53, "difference_eV": -0.17, "difference_%": -1.3}}, "structure": {"about": "In Å, with atoms counted from 0.", "cell": [[10.485, 0.0, 0.0], [-3.813, 8.088, 0.0], [0.0, 0.0, 24.1]], "symbols": ["W", "W", "W", "W", "W", "W", "W", "W", "W", "W", "W", "W", "W", "W", "W", "W", "W", "W", "W", "W", "W", "W", "W", "W", "W", "W", "W", "W", "W", "W", "W", "W", "W", "W", "W", "W", "W", "W", "W", "W", "W", "W", "W", "W", "W", "W", "W", "W", "W", "W", "W", "W", "W", "W", "W", "W", "W", "W", "W", "W", "O", "O", "O", "O", "O", "O", "O", "O", "O", "O", "O", "O"], "positions": [[-0.477, 4.718, 2.0], [0.0, 7.414, 2.0], [1.43, 0.674, 2.0], [1.906, 3.37, 2.0], [2.383, 6.066, 2.0], [4.289, 2.022, 2.0], [4.766, 4.718, 2.0], [5.242, 7.414, 2.0], [6.672, 0.674, 2.0], [7.149, 3.37, 2.0], [-2.86, 6.066, 2.0], [-0.953, 2.022, 2.0], [0.953, 5.392, 4.235], [5.242, 0.0, 4.235], [2.86, 1.348, 4.235], [3.336, 4.044, 4.235], [3.813, 6.74, 4.235], [5.719, 2.696, 4.235], [6.196, 5.392, 4.235], [0.0, 0.0, 4.235], [8.102, 1.348, 4.235], [-1.906, 4.044, 4.235], [-1.43, 6.74, 4.235], [0.477, 2.696, 4.235], [2.385, 6.061, 6.47], [6.675, 0.669, 6.47], [4.292, 2.017, 6.47], [4.768, 4.713, 6.47], [5.245, 7.409, 6.47], [7.151, 3.365, 6.47], [-2.857, 6.061, 6.47], [1.432, 0.669, 6.47], [-0.951, 2.017, 6.47], [-0.474, 4.713, 6.47], [0.002, 7.409, 6.47], [1.909, 3.365, 6.47], [3.827, 6.709, 8.718], [8.116, 1.317, 8.718], [5.733, 2.665, 8.718], [6.21, 5.361, 8.718], [0.014, -0.031, 8.718], [-1.892, 4.013, 8.718], [-1.416, 6.709, 8.718], [2.873, 1.317, 8.718], [0.491, 2.665, 8.718], [0.967, 5.361, 8.718], [5.256, -0.031, 8.718], [3.35, 4.013, 8.718], [5.291, 7.311, 10.952], [-0.904, 1.919, 10.952], [7.198, 3.267, 10.952], [-2.811, 5.963, 10.952], [1.479, 0.571, 10.952], [-0.428, 4.615, 10.952], [0.049, 7.311, 10.952], [4.338, 1.919, 10.952], [1.955, 3.267, 10.952], [2.432, 5.963, 10.952], [6.721, 0.571, 10.952], [4.815, 4.615, 10.952], [0.257, 3.16, 12.149], [5.5, 3.16, 12.149], [1.21, 8.552, 12.149], [-1.649, 7.204, 12.149], [-1.172, 9.9, 12.149], [-0.219, 0.464, 12.149], [5.976, 5.856, 12.149], [3.593, 7.204, 12.149], [3.117, 4.508, 12.149], [-2.602, 1.812, 12.149], [0.734, 5.856, 12.149], [-2.126, 4.508, 12.149]], "held_atoms": [0, 1, 2, 3, 4, 5, 6, 7, 8, 9, 10, 11, 12, 13, 14, 15, 16, 17, 18, 19, 20, 21, 22, 23], "kicked_atoms": [48], "direction_of_the_kick": [0, 0, 1], "moves_of_over_0.2_Å_by_the_end_of_the_trial_at_14.6_eV": {"W 48": [-0.28, 0.68, 4.78], "W 49": [0.16, -0.09, 0.18], "W 51": [-0.14, 0.2, 0.09], "W 58": [-0.02, -0.16, 0.13], "W 59": [-0.06, 0.28, 0.11], "O 65": [-0.38, 0.64, 3.05], "O 66": [0.12, -0.34, 0.19], "O 67": [-0.2, 0.8, 3.31], "O 69": [0.17, -0.35, 0.01]}}, "run_times": ["r²SCAN relaxation in VASP (72 atoms): 1,140 s on 32 vCPUs (Intel Xeon).", "single point in VASP (r²SCAN), 10 runs (69 to 72 atoms): 509 to 1,317 s each on 32 vCPUs (AMD EPYC, Intel Xeon).", "single points of a free atom or molecule in VASP, in several spin states (r²SCAN), 4 runs (1 to 3 atoms): 258 to 873 s each on 16 vCPUs (AMD EPYC, Intel Xeon).", "a leg of a r²SCAN trajectory in VASP, 32 runs (72 atoms): 2,509 to 12,090 s each on 32 vCPUs (AMD EPYC, Intel Xeon).", "single points in VASP (r²SCAN, r²SCAN+rVV10, PBEsol, RPBE), 2 runs (71 to 72 atoms): 458 to 710 s each on 32 vCPUs (AMD EPYC).", "single points of a free atom or molecule in VASP, in several spin states (r²SCAN, r²SCAN+rVV10, PBEsol, RPBE) (1 atoms): 1,094 s on 16 vCPUs (AMD EPYC).", "r²SCAN single point in VASP, with Bader's charges by critic2 (72 atoms): 405 s on 32 vCPUs (AMD EPYC)."]}